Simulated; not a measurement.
{"formula": "CuWO4", "space_group": "P2_1/c", "property": "magnetic ordering temperature, exchange couplings and magnons", "method": {"name": "r²SCAN+U (U = 3 eV on Cu and 3 eV on W) fit to collinear orders' energies, with a classical Monte Carlo", "program": "The DFT code and UppASD 6.0.2", "known_error": "Our tests had too few crystals with such spins to give its error."}, "notes": ["The couplings are from the energies of collinear orders, with the relaxed crystal held. 18 runs were made, in cells of up to 24 atoms. The k-meshes have 36 to 72 points.", "The magnons are from linear spin-wave theory without anisotropy.", "Without a U, this fit gave KCuF₃ five times its measured temperature, so with spins on Cu its temperatures may be far too high.", "The Curie–Weiss temperature is much rougher than an ordering temperature, and can have the wrong sign where couplings compete.", "A coupling's neighbours are the number of such pairs that an atom of its first site has, on average.", "With the same couplings, quantum spins S would have mean-field and Curie–Weiss temperatures (S + 1)/S times as large as these classical ones.", "With a U the couplings and magnons may still be too strong. Classical spins order too low, which can hide that in the temperature.", "The values leave out spin–orbit coupling.", "The remaining notes are on the crystal's structure and ground state.", "In our tests on ten oxides and oxychlorides of divalent Cu, the gap in r²SCAN with a U missed measured ones by 0.4 eV on average, and was from 1.0 too narrow to 0.4 too wide.", "r²SCAN+U can choose the wrong magnetic order, or give one to a crystal that really has none."], "caution": "Some of these results are doubtful; see the notes after them.", "structure": {"cell": {"a": 5.396, "b": 4.64, "c": 5.604, "beta": 109.62}, "sites": [["Cu", "2a", 0, 0, 0], ["W", "2d", 0.5, 0, 0.5], ["O", "4e", 0.1904, 0.2016, 0.4142], ["O", "4e", 0.3566, 0.7107, 0.6821]], "relaxed_in": "r²SCAN+U (U = 3 eV on Cu and 3 eV on W)", "starting_structure": "a calculated one from the Open Quantum Materials Database"}, "values": {"neel_temperature_K": 37, "mean_field_temperature_K": 54, "curie_weiss_temperature_K": -40, "model_keeps_the_order": true, "magnon_bandwidth_meV": 31, "fastest_magnon_speed_km_per_s": 19, "slowest_magnon_speed_km_per_s": 9.7, "mean_spins_with_what_they_induce_μB": {"Cu": 1.0}, "chief_couplings": [{"pair": "Cu–Cu", "distance_Å": 3.64, "neighbours": 4, "spins": "parallel", "J_meV": 0.43}, {"pair": "Cu–Cu", "distance_Å": 5.4, "neighbours": 2, "spins": "opposed", "J_meV": 0.13}, {"pair": "Cu–Cu", "distance_Å": 5.67, "neighbours": 4, "spins": "opposed", "J_meV": -0.12}, {"pair": "Cu–Cu", "distance_Å": 6.34, "neighbours": 2, "spins": "opposed", "J_meV": -1.54}, {"pair": "Cu–Cu", "distance_Å": 7.12, "neighbours": 2, "spins": "opposed", "J_meV": -4.42}]}, "measured": ["Measured on CuWO4 (P-1): Néel temperature 23 K."], "ground_state": {"method": "r²SCAN+U", "program": "dft", "energy_above_hull_meV_per_atom": 88, "magnetic_order": "antiferromagnetic"}, "notes_on_the_results": {"notes": ["They are fitted to E = −Σ J e·e over pairs of unit vectors, so a positive J favours parallel spins. There are 7 couplings, out to 7.1 Å, which take in those of longer bonds. Of the couplings, 2 are too small to tell from none, and taken as none. The fit has no separate term for one bond within that reach, at 7.12 Å, so its coupling is either missing or taken in by others. The fit misses the energies by 0.04 meV per spin, where those energies span 13 meV per spin.", "All of one atom's couplings add up to: Cu +13.8 meV. In such a sum each counts as positive where it favours this order. In the model, parallel spins lie 12 meV per spin above this order, with the structure held.", "In the model this order is stable against every small turn, so no spiral, canting or other order lies lower.", "The remaining notes are on the crystal's structure and ground state.", "The crystal lies 88 meV per atom above another structure of this formula, a measured one (COD 2101692) in space group P-1."]}, "run_times": {"this_property": ["r²SCAN+U single point, 14 runs (spin-polarised): from 15 s (12 atoms, 72 k-points) to 47 s (24 atoms, 40 k-points) on 4 vCPUs (AMD EPYC), summing to 7.5 min.", "r²SCAN+U single point, 4 runs (24 atoms, spin-polarised): from 11 s to 17 s (both of those: 45 k-points) on 16 vCPUs (AMD EPYC), summing to 54 s.", "UppASD, classical Heisenberg Monte Carlo temperature scan with the model's ground state and spin waves (4 spins and 28 couplings per cell, supercells of some thousands of spins): 18 s on 16 vCPUs (AMD EPYC).", "Together these used 49 vCPU-minutes."]}}